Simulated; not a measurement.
{"material": "amorphous SiO₂/largely crystalline HfO₂ with an oxide layer of Pm, at 3.6×10¹⁴ cations/cm²", "family": "thinner and thicker dipole layers between amorphous silica and largely crystalline hafnia", "design": {"dopant": "Pm", "codopant": null, "share": 50, "cations": 4}, "added_cations_1e14_per_cm2": {"Pm": 3.63}, "method": "Learned potentials made this structure. NEP89 quenched the two films, and PET-MAD relaxed them, and then, with every mass set to 25 u, melted the middle of the stack at 5000 K, held it at 3200 K for 4.5 ps, cooled it to 1400 K in 9 ps and then to 100 K, and relaxed it. r²SCAN in our DFT code at 500 eV (PAW, Γ point, dipole correction) then relaxed it for up to 12 steps, towards 0.12 eV/Å. Atoms tagged 0 stayed where the potentials put them, and those tagged 2 moved as one body. The undoped stacks' and crystalline oxides' values were calculated beforehand in our DFT code, with the same PAW files. A threshold shift is the vacuum step of a blank, which is the same stack with a layer of HfO₂, less this stack's. The learned potential is poor for open 4f shells, so it melted La in place of Pm, and only the DFT relaxation tells the two apart. There Pm is trivalent, with its 4f electrons held in the core, so their levels are left out of the gap. The blank's layer has as many cations as this one. What HSE06 adds to the blank is taken from a blank with eight. No cell was tested for whether bonds still join the silica to the hafnia.", "check_against_measurements": "At this dose the method failed its check. With La, Al and Y, mean shifts from the blank were 0.165 V off, where predicting no shift gives 0.166, though the three came out in the measured order. From the stack with no layer, which wasn't the check's zero, they were 0.05 V off. The measured values were interpolated or scaled from other doses, and the other elements and quantities are unchecked at this one. No measured shift was compared for Pm.", "limits": "There is no silicon channel, gate metal or fixed charge, and the layer was put at the interface by hand. The potentials have no explicit long-range electrostatics. PET-MAD's energies favour large dipoles more than r²SCAN's do, so it probably exaggerates differences between layers. The slab's free faces can set its gap. The melt's height is fixed by an assumed volume for each oxide, which the added thickness mostly repeats.", "note": "This is one small glass. Its step scatters from glass to glass by 0.6 to 1.2 V, depending on the layer, so only the mean of many is a prediction. A state's shares are as our DFT code divides it among the atoms, and another division would give other shares.", "caution": "Some of these results are doubtful; see the notes after them.", "zero_of_the_shifts": "The blank only adds HfO₂ to HfO₂, which should shift nothing, yet its vacuum step lies 0.21 ± 0.05 V from that of the stack with no layer, for an unknown cause. So the zero of these shifts is unsure by about that much, and those from the blank were mostly more negative than the measured ones.", "threshold_shift_of_all_cells_V": {"mean": -0.421, "standard_error": 0.082, "cells": 128, "mean_from_the_stack_with_no_layer": -0.207}, "r2SCAN": {"vacuum_step_hafnia_less_silica_eV": 1.616, "slab_gap_eV": 2.247, "highest_filled_state_shares": {"Si": 0.0, "O": 0.96, "Hf": 0.04, "Pm": 0.0}, "lowest_empty_state_shares": {"Si": 0.35, "O": 0.65, "Hf": 0.0, "Pm": 0.0}, "threshold_shift_V": -3.272, "largest_force_left_eV_per_angstrom": 0.42, "dopants": {"Pm": {"effective_coordination_number": 5.08, "oxygen_bond_angstrom": 2.369, "share_of_its_oxygens_on_Si": 0.28, "share_of_its_oxygens_on_Hf": 0.89}}, "Si_O_Si_bridges": 44, "oxygens_on_one_Si": 7, "O_O_bonds": 0}, "structure_from_the_learned_potentials": {"cell_angstrom": [10.5, 10.5, 28.0], "elements": "Si O O Si O O Si O O O O O O O O O O O Si Si O Si O O O O Si Si O O Si O O Si Si O Si O Si Si O O O O Si Si O O O O O O O Si Si O O O Si Si Si O O Si O O O Si O O O Si O O O O Hf O O O O Hf O O O O Hf O O O O O O Hf O Hf O O Hf O O O O Hf Hf Hf Hf Hf O Hf Hf Hf Hf O Hf Hf Hf O Hf O O O O Hf O Hf O O O O O O O O O O Hf O O Hf O Hf O O O O Pm Pm O Pm O O Pm O", "tags": "0010011010001101100100001001101110110010011110000110110111001001011101011112112111121122221212222122122211212111212211221112211122121222112221121111111111", "positions_angstrom": [[9.808, 4.388, 6.069], [6.827, 3.411, 7.863], [4.142, 4.352, 15.682], [0.954, 9.727, 6.517], [6.502, 7.398, 5.521], [3.347, 8.364, 9.484], [2.977, 4.498, 9.197], [2.878, 5.903, 8.425], [8.442, 7.596, 9.871], [0.759, 0.532, 5.531], [5.803, 4.938, 6.073], [9.678, 7.114, 7.524], [6.87, 7.613, 12.145], [4.385, 1.916, 11.394], [9.866, 4.404, 7.684], [9.511, 7.467, 12.299], [9.608, 1.375, 12.048], [4.779, 7.23, 7.358], [6.358, 0.833, 6.505], [8.471, 0.66, 11.117], [8.28, 4.0, 5.675], [10.03, 7.358, 5.961], [0.396, 3.266, 5.576], [7.738, 0.859, 7.403], [5.154, 5.87, 9.382], [0.888, 8.255, 5.835], [6.811, 3.658, 6.266], [8.216, 8.03, 11.457], [3.39, 10.019, 11.458], [4.859, 0.7, 7.221], [0.087, 3.452, 8.766], [3.525, 7.258, 11.797], [5.987, 2.96, 13.158], [3.263, 0.778, 7.655], [5.738, 4.287, 9.065], [1.269, 8.481, 11.349], [3.914, 7.117, 8.701], [10.159, 9.804, 7.539], [5.922, 2.535, 11.631], [6.037, 6.415, 6.716], [4.265, 3.652, 8.682], [2.48, 4.937, 18.917], [6.19, 3.698, 10.496], [1.65, 3.658, 8.734], [2.856, 8.554, 11.055], [0.844, 1.93, 6.381], [7.196, 6.24, 7.874], [6.655, 10.052, 5.524], [10.175, 5.834, 5.395], [0.62, 3.411, 12.86], [10.149, 3.117, 10.244], [2.39, 1.992, 6.944], [0.839, 8.236, 14.056], [3.156, 1.031, 10.85], [7.415, 8.677, 5.918], [8.356, 9.65, 11.599], [1.687, 1.613, 11.244], [3.161, 0.909, 9.241], [9.21, 0.554, 8.05], [8.287, 7.394, 8.293], [0.324, 2.422, 11.68], [6.299, 2.237, 5.66], [8.869, 8.301, 5.273], [0.588, 7.604, 12.588], [10.222, 1.77, 7.581], [3.591, 5.0, 13.235], [7.059, 1.408, 11.216], [2.816, 5.761, 12.077], [7.6, 8.695, 7.56], [9.094, 0.611, 9.615], [2.43, 9.941, 7.185], [4.259, 5.581, 14.622], [7.061, 8.683, 15.575], [7.371, 5.709, 16.774], [6.363, 5.128, 19.086], [6.241, 8.947, 22.715], [5.655, 4.494, 17.316], [2.328, 7.671, 19.167], [2.743, 8.949, 22.717], [9.804, 2.498, 15.892], [9.642, 5.638, 18.974], [2.435, 8.637, 15.509], [6.698, 3.365, 15.884], [4.488, 6.544, 20.713], [1.291, 6.135, 12.483], [5.993, 0.346, 13.896], [4.486, 2.546, 22.289], [9.739, 6.508, 22.674], [0.99, 9.268, 20.904], [2.739, 3.695, 22.727], [0.876, 7.731, 17.061], [6.237, 1.253, 22.66], [0.976, 4.997, 16.669], [2.74, 10.384, 21.184], [0.982, 1.298, 20.704], [6.242, 10.384, 21.187], [4.485, 1.293, 20.703], [9.419, 5.73, 14.967], [9.741, 10.388, 21.19], [9.741, 8.951, 22.722], [8.495, 0.332, 16.696], [4.49, 9.266, 20.898], [7.99, 1.297, 20.708], [4.491, 7.8, 22.294], [10.418, 1.092, 17.229], [7.007, 9.636, 17.371], [0.987, 2.546, 22.294], [2.426, 3.674, 17.125], [6.234, 3.695, 22.717], [1.46, 9.3, 18.39], [7.826, 6.578, 18.591], [1.003, 6.15, 18.43], [7.992, 7.8, 22.294], [5.361, 0.49, 16.716], [6.238, 5.135, 21.193], [2.738, 5.135, 21.199], [4.289, 7.471, 18.65], [1.351, 2.274, 17.915], [0.99, 7.802, 22.299], [9.738, 1.256, 22.664], [4.379, 2.926, 17.872], [10.29, 10.343, 18.85], [6.219, 8.007, 18.542], [9.74, 5.138, 21.2], [7.993, 6.546, 20.712], [0.141, 3.92, 14.823], [6.231, 0.12, 19.076], [2.904, 0.035, 19.042], [7.99, 4.02, 20.907], [7.994, 9.269, 20.902], [3.539, 7.038, 14.85], [2.74, 6.507, 22.67], [8.66, 3.577, 13.904], [2.736, 1.253, 22.655], [0.989, 4.021, 20.912], [6.243, 6.504, 22.664], [7.536, 4.902, 14.845], [8.613, 8.221, 17.758], [4.485, 4.017, 20.902], [7.988, 2.549, 22.294], [9.737, 3.697, 22.726], [4.573, 1.024, 18.506], [1.947, 2.964, 15.273], [0.986, 6.549, 20.716], [2.831, 4.78, 10.782], [5.834, 5.921, 14.356], [5.56, 8.612, 13.835], [4.305, 1.614, 14.677], [4.454, 6.066, 17.395], [7.812, 1.589, 14.669], [3.488, 8.74, 17.204], [1.145, 10.202, 16.471], [9.365, 7.928, 15.626], [3.44, 9.914, 14.475]]}, "structure_after_r2SCAN": {"cell_angstrom": [10.5, 10.5, 28.0], "elements": "Si O O Si O O Si O O O O O O O O O O O Si Si O Si O O O O Si Si O O Si O O Si Si O Si O Si Si O O O O Si Si O O O O O O O Si Si O O O Si Si Si O O Si O O O Si O O O Si O O O O Hf O O O O Hf O O O O Hf O O O O O O Hf O Hf O O Hf O O O O Hf Hf Hf Hf Hf O Hf Hf Hf Hf O Hf Hf Hf O Hf O O O O Hf O Hf O O O O O O O O O O Hf O O Hf O Hf O O O O Pm Pm O Pm O O Pm O", "tags": "0010011010001101100100001001101110110010011110000110110111001001011101011112112111121122221212222122122211212111212211221112211122121222112221121111111111", "positions_angstrom": [[9.808, 4.388, 6.069], [6.827, 3.411, 7.863], [4.219, 3.826, 15.368], [0.954, 9.727, 6.517], [6.502, 7.398, 5.521], [3.319, 8.329, 9.51], [2.951, 4.472, 9.139], [2.878, 5.903, 8.425], [8.433, 7.579, 9.861], [0.759, 0.532, 5.531], [5.803, 4.938, 6.073], [9.678, 7.114, 7.524], [6.764, 7.593, 12.046], [4.573, 1.803, 11.334], [9.866, 4.404, 7.684], [9.439, 7.31, 12.267], [9.866, 1.149, 11.911], [4.779, 7.23, 7.358], [6.358, 0.833, 6.505], [8.575, 0.577, 11.144], [8.28, 4.0, 5.675], [10.03, 7.358, 5.961], [0.396, 3.266, 5.576], [7.738, 0.859, 7.403], [5.174, 5.866, 9.36], [0.888, 8.255, 5.835], [6.811, 3.658, 6.266], [8.163, 7.975, 11.461], [3.375, 9.978, 11.451], [4.859, 0.7, 7.221], [0.091, 3.446, 8.758], [3.5, 7.172, 11.795], [6.114, 3.094, 13.043], [3.263, 0.778, 7.655], [5.733, 4.283, 9.069], [1.247, 8.427, 11.413], [3.914, 7.117, 8.701], [10.159, 9.804, 7.539], [6.056, 2.508, 11.586], [6.037, 6.415, 6.716], [4.265, 3.652, 8.682], [2.292, 4.039, 18.765], [6.27, 3.67, 10.439], [1.64, 3.656, 8.609], [2.835, 8.5, 11.102], [0.844, 1.93, 6.381], [7.196, 6.24, 7.874], [6.655, 10.052, 5.524], [10.175, 5.834, 5.395], [0.584, 3.294, 12.854], [10.214, 3.078, 10.236], [2.39, 1.992, 6.944], [0.727, 7.863, 14.079], [3.28, 0.998, 10.844], [7.415, 8.677, 5.918], [8.399, 9.577, 11.622], [1.862, 1.689, 11.194], [3.227, 0.872, 9.232], [9.21, 0.554, 8.05], [8.287, 7.394, 8.293], [0.432, 2.331, 11.638], [6.299, 2.237, 5.66], [8.869, 8.301, 5.273], [0.53, 7.433, 12.538], [10.222, 1.77, 7.581], [3.601, 4.775, 13.049], [7.228, 1.421, 11.228], [2.791, 5.65, 12.018], [7.6, 8.695, 7.56], [9.082, 0.526, 9.595], [2.43, 9.941, 7.185], [4.328, 5.179, 14.472], [7.354, 8.372, 15.284], [7.132, 4.735, 16.57], [6.234, 4.171, 18.905], [6.062, 8.004, 22.526], [5.465, 3.652, 17.151], [2.198, 6.768, 19.006], [2.564, 8.007, 22.528], [9.871, 1.476, 15.793], [9.495, 4.722, 18.768], [2.405, 8.143, 15.486], [6.437, 2.395, 15.708], [4.309, 5.602, 20.523], [1.245, 5.994, 12.324], [5.948, -0.004, 13.72], [4.307, 1.604, 22.1], [9.56, 5.565, 22.484], [0.811, 8.326, 20.714], [2.561, 2.752, 22.537], [0.766, 6.909, 16.891], [6.058, 0.311, 22.47], [0.774, 4.16, 16.508], [2.561, 9.441, 20.994], [0.803, 0.356, 20.515], [6.063, 9.442, 20.998], [4.307, 0.351, 20.514], [9.165, 4.888, 14.752], [9.562, 9.446, 21.0], [9.562, 8.009, 22.532], [8.271, -0.2, 17.068], [4.312, 8.324, 20.708], [7.811, 0.355, 20.518], [4.312, 6.858, 22.104], [10.285, 0.331, 17.385], [7.03, 8.761, 17.326], [0.808, 1.604, 22.104], [2.259, 2.818, 17.032], [6.056, 2.752, 22.527], [1.211, 8.388, 18.344], [7.68, 5.608, 18.388], [0.863, 5.286, 18.284], [7.814, 6.858, 22.105], [5.362, -0.384, 16.507], [6.059, 4.192, 21.003], [2.56, 4.193, 21.01], [4.18, 6.689, 18.583], [1.184, 1.565, 17.971], [0.812, 6.86, 22.109], [9.559, 0.313, 22.475], [4.176, 1.924, 17.435], [10.019, 9.336, 18.803], [6.154, 7.071, 18.36], [9.561, 4.195, 21.011], [7.814, 5.604, 20.522], [-0.007, 3.123, 14.808], [5.973, -0.876, 18.899], [2.637, -0.818, 18.904], [7.812, 3.078, 20.717], [7.815, 8.327, 20.712], [3.57, 6.602, 14.803], [2.561, 5.565, 22.481], [8.593, 2.568, 13.993], [2.557, 0.31, 22.465], [0.81, 3.079, 20.722], [6.064, 5.562, 22.475], [7.285, 3.961, 14.566], [8.501, 7.251, 17.48], [4.306, 3.075, 20.712], [7.809, 1.606, 22.104], [9.558, 2.755, 22.537], [4.359, 0.002, 18.251], [1.943, 2.186, 15.164], [0.807, 5.606, 20.527], [2.772, 4.706, 10.7], [5.889, 5.583, 14.24], [5.553, 8.253, 13.887], [4.353, 1.08, 14.831], [4.232, 5.199, 17.412], [7.73, 0.655, 15.004], [3.487, 8.097, 17.181], [1.02, 9.485, 16.544], [9.353, 6.985, 15.422], [3.416, 9.426, 14.482]]}, "notes_on_the_results": {"known_limit": "Where our DFT code holds a lanthanide's 4f shell in the core, it uses pslibrary's PAW files with an added f projector. That projector was set by agreement with VASP, so a repeat in VASP isn't wholly independent. "}, "run_times": ["melt and quench of 2 cells with the learned potential PET-MAD, 64 runs (154 atoms): 2,827 to 5,290 s each on 4 vCPUs (AMD EPYC).", "r²SCAN relaxation in our DFT code, 128 runs (154 atoms): 116 to 854 s each on 16 vCPUs (AMD EPYC, Intel Xeon).", "HSE06 single point in our DFT code, 4 runs (154 atoms): 492 to 603 s each on 16 vCPUs (AMD EPYC)."]}